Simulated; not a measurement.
{"material": "amorphous Ge₂₈As₂₅Se₂₆S₂₁", "family": "infrared chalcogenide glasses", "design": {"base": "Ge", "second": "As", "second_percent": 25, "third": "Se", "third_percent": 26, "fourth": "S", "fourth_percent": 21}, "nominal_atomic_percent": {"As": 25.0, "Ge": 28.0, "S": 21.0, "Se": 26.0}, "method": "A learned potential (a NEP) cooled 6 melts of about 100 atoms (starting temperature 1200 K) at 0.7 K/ps, under 0.3 GPa, and another, PET-MAD, annealed them. r²SCAN+rVV10 then relaxed each glass's atoms and volume at 0 K. The melts were cooled under a load, which was chosen to bring six trial glasses near their measured densities. So fast a quench leaves more disorder than a real glass has, and the composition may really crystallise or unmix. VASP then calculated the cells in r²SCAN+rVV10 at one k-point, without spin. A cell counts as relaxed if no force is over 0.15 eV/Å. A learned potential proposes how the ions follow a strain or a field, and directions in which it slides are pinned. That can leave one cell's modulus a fifth too high. The moduli are Voigt's averages, an upper bound. Neighbours are counted within 0.4 Å of the sum of their covalent radii but not across four-membered rings, and their means are over the atoms. The mean bond length averages each kind of bond's median. The formation energy is from the elements' crystals and molecules, whose runs had their own cutoff and k-meshes, with no correction. The electrons' responses are plain r²SCAN's. The spectrum is of independent electrons on a finer mesh, with the empty bands raised by HSE06's shift. Tauc's line is fitted where α is 100,000 to 400,000 per cm. The index is at 1550 nm, from that spectrum alone. The index leaves out the defects' absorption, below the Tauc gap or under 0.25 eV in r²SCAN. A nearly gapless cell's index can be a fifth from the others'.", "check_against_measurements": {"summary": "Against measurements on chalcogenide films and glasses, this method's mean error, and its root-mean-square error in a change, were: density 3% low and 4% (32 cases, and 1 with no value); Young's modulus 14% low and 20% (32 cases); index 7% high and 11% (18 cases); dielectric constant κ 4% high and 24% (8 cases, and 2 with no value); Tauc gap 22% low and 29% (27 cases). Over amorphous materials of all sorts, they were 1% high and 2% for 50 bond lengths, and 1% high and 13% for 53 coordination numbers. Between like materials the Tauc gap did no better than predicting no change. There were too few cases to judge dielectric constant κ. No formation energy or thermal conductivity was compared.", "properties": {"density": {"bar": "met", "least_change_taken_as_resolved": "10%"}, "Young's modulus": {"bar": "missed, with an error in a change of 20%, against a bar of 13% and 44% for predicting no change", "least_change_taken_as_resolved": "22%"}, "refractive index": {"bar": "missed, with an error in a change of 11%, against a bar of 3.5% and 22% for predicting no change", "least_change_taken_as_resolved": "13%"}, "mean bond length": {"bar": "missed, with an error in a change of 2.7% among films, against a bar of 2% and 22% for predicting no change", "least_change_taken_as_resolved": "4%"}, "mean coordination number": {"bar": "missed, with an error in a change of 13% (15% among films), against a bar of 10% and 69% for predicting no change", "least_change_taken_as_resolved": "17%"}}, "failed": {"Tauc gap, between like materials": "an error in a change of 29%, against a bar of 9% and 24% for predicting no change"}}, "remarks": ["Tauc's line is fitted to the cells' mean r²SCAN spectrum of independent electrons, raised by that much, where α is 100,000 to 400,000 cm⁻¹."], "density_g_per_cm3": {"mean": 4.125, "standard_error": 0.029, "cells": 6}, "youngs_modulus_gpa": {"mean": 26.495, "standard_error": 1.078, "cells": 6}, "refractive_index": {"mean": 2.935, "standard_error": 0.023, "cells": 4}, "static_dielectric_constant": {"mean": 12.867, "standard_error": 0.981, "cells": 3}, "tauc_gap_ev": {"mean": 1.281, "standard_error": 0.061, "cells": 4}, "mean_coordination": {"mean": 2.793, "standard_error": 0.013, "cells": 6}, "mean_bond_length_angstrom": {"mean": 2.385, "standard_error": 0.003, "cells": 6}, "formation_energy_ev_per_atom": {"mean": -0.122, "standard_error": 0.002, "cells": 6}, "reuss_lower_bound_on_youngs_modulus_gpa": 24.31, "neighbours": {"As": {"As": {"number": 1.493, "median_distance_angstrom": 2.495}, "Ge": {"number": 0.84, "median_distance_angstrom": 2.49}, "S": {"number": 0.227, "median_distance_angstrom": 2.269}, "Se": {"number": 0.48, "median_distance_angstrom": 2.424}}, "Ge": {"As": {"number": 0.75, "median_distance_angstrom": 2.49}, "Ge": {"number": 0.19, "median_distance_angstrom": 2.516}, "S": {"number": 1.321, "median_distance_angstrom": 2.254}, "Se": {"number": 1.524, "median_distance_angstrom": 2.394}}, "S": {"As": {"number": 0.27, "median_distance_angstrom": 2.269}, "Ge": {"number": 1.762, "median_distance_angstrom": 2.254}}, "Se": {"As": {"number": 0.462, "median_distance_angstrom": 2.424}, "Ge": {"number": 1.641, "median_distance_angstrom": 2.394}}}, "spectrum": {"note": "Near and below the gap it includes the defect states that so fast a quench leaves.", "photon_energy_ev": [0.3, 0.8, 1.3, 1.8, 2.3, 2.8, 3.3, 3.8, 4.3], "epsilon_2": [0.0, 1.361, 1.147, 2.203, 3.804, 5.591, 7.044, 8.185, 9.043]}, "notes_on_the_results": {"remarks": ["Cell 3 gave no response to a field. Its gap in r²SCAN is under 0.25 eV, which is too narrow for a finite field.", "HSE06's highest filled and lowest empty levels at Γ, which may be a defect's, lie 1.06, 0.92, 0.57, 1.42 eV apart in the cells. It puts the six levels on each side of the gap 0.45 eV further apart, on average, than r²SCAN does.", "The cells' own indices are 2.939, 2.921, 2.994, 2.885, and those cells' mean density is 4.127 g/cm³."]}, "run_times": ["melt and quench on a learned NEP in LAMMPS, and an anneal on PET-MAD-S 1.6, 6 runs (96 to 104 atoms): 1,099 to 1,202 s each on 4 vCPUs (AMD EPYC).", "r²SCAN+rVV10 relaxation in VASP, 6 runs (96 to 104 atoms): 508 to 1,460 s each on 16 vCPUs (AMD EPYC).", "r²SCAN response to a field in VASP, 3 runs (96 to 104 atoms): 1,895 to 2,577 s each on 16 vCPUs (AMD EPYC, Intel Xeon).", "r²SCAN+rVV10 force constants in VASP, 3 runs (96 to 104 atoms): 514 to 1,035 s each on 16 vCPUs (AMD EPYC).", "r²SCAN+rVV10 elastic constants in VASP, 6 runs (96 to 104 atoms): 827 to 1,537 s each on 16 vCPUs (AMD EPYC).", "HSE06 levels in VASP, 4 runs (96 to 104 atoms): 94 to 220 s each on 16 vCPUs (AMD EPYC, Intel Xeon).", "r²SCAN optical spectrum in VASP, 4 runs (96 to 104 atoms): 440 to 714 s each on 16 vCPUs (AMD EPYC, Intel Xeon).", "r²SCAN response to a field in VASP, with no result: 110 s on 16 vCPUs (AMD EPYC)."]}